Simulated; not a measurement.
{"formula": "MgNiFe4O8", "space_group": "C2/m", "property": "relaxed structure and formation energy", "method": {"name": "r²SCAN+U (U = 2.4 eV on Ni and 2.5 eV on Fe)", "program": "dft", "known_error": "On oxides and halides with a U in our tests, it missed measured formation enthalpies by 0.03 eV per atom and volumes by 1% on average. Its competing phases and elements may have used one too. Put on one zero, their energies agreed within 0.13 meV per atom in nine of ten, but about one magnetic run in fifty ended in another state."}, "notes": ["A learned potential took the relaxation's first steps, and DFT finished it. No distortion of lower symmetry was looked for, except any that an order of spins or orbitals brings, so the crystal may be unstable against one.", "The hull is built from a list of measured and predicted phases of these elements, in the same method. Most of those were relaxed by a learned potential and then loosely by DFT, which in a few left the potential's cell as it was.", "The energies of the metals with a U, and of O₂, F₂ and Cl₂, each have a shift that is fitted to measured formation enthalpies.", "A label such as Fe1 counts that element's sites, in the structure's order.", "The formation energy is relative to hcp Mg, Ni's fitted energy, Fe's fitted energy and O₂'s fitted energy.", "The relaxed crystal is itself among the listed phases, one from the Materials Project.", "In our tests on oxides, the gap in r²SCAN with a U missed measured ones by 0.5 eV on average, and was about as often too wide as too narrow.", "r²SCAN+U can choose the wrong magnetic order, or give one to a crystal that really has none."], "structure": {"cell": {"a": 10.187, "b": 5.934, "c": 5.905, "beta": 124.88}, "sites": [["Mg", "2a", 0, 0, 0], ["Ni", "2c", 0, 0, 0.5], ["Fe", "4f", 0.25, 0.25, 0.5], ["Fe", "4i", 0.3799, 0, 0.1308], ["O", "4i", 0.2472, 0, 0.2627], ["O", "4i", 0.2486, 0, 0.7366], ["O", "8j", 0.0107, 0.2413, 0.2612]], "relaxed_in": "r²SCAN+U (U = 2.4 eV on Ni and 2.5 eV on Fe)", "before_relaxation": {"source": "a calculated one from the Materials Project", "space_group": "C2/m", "cell": {"a": 10.361, "b": 6.039, "c": 5.977, "beta": 124.63}, "sites": [["Mg", "2a", 0, 0, 0], ["Ni", "2c", 0, 0, 0.5], ["Fe", "4f", 0.25, 0.25, 0.5], ["Fe", "4i", 0.3825, 0, 0.1319], ["O", "4i", 0.2466, 0, 0.2601], ["O", "4i", 0.2491, 0, 0.7318], ["O", "8j", 0.0107, 0.2395, 0.26]]}}, "values": {"formation_energy_eV_per_atom": -1.854, "energy_above_hull_meV_per_atom": 1, "band_gap_eV": 1.63, "gap_is_direct": false, "least_direct_gap_eV": 2.32, "density_g_per_cm3": 4.93, "volume_Å3_per_atom": 10.46, "magnetic_order": "ferrimagnetic", "kind_of_order_is_decided_in_this_method": true, "net_moment_μB_per_formula_unit": 2.0, "dimensions_of_bonding": 3, "is_polar": false, "nearest_neighbours_Å": {"Fe–O": 1.88, "Mg–O": 2.06, "Ni–O": 2.06}, "neighbours": {"Mg": "6 O (4 at 2.06 and 2 at 2.07 Å) [MgO₆ octahedron, angles 85 to 95°]", "Ni": "6 O (4 at 2.06 and 2 at 2.08 Å) [NiO₆ octahedron, angles 86 to 94°]", "Fe1": "6 O (2 at 2.00, 2 at 2.03 and 2 at 2.04 Å) [FeO₆ octahedron, angles 86 to 94°]", "Fe2": "4 O (2 at 1.88 and 2 at 1.91 Å) [FeO₄ tetrahedron]", "O1": "3 Fe (1 at 1.91 and 2 at 2.03 Å) and 1 Mg at 2.07 Å", "O2": "3 Fe (1 at 1.91 and 2 at 2.04 Å) and 1 Ni at 2.08 Å", "O3": "2 Fe at 1.88 and 2.00 Å, 1 Ni at 2.06 Å and 1 Mg at 2.06 Å"}, "shortest_distances_of_other_pairs_Å": {"Ni–Fe": 2.95, "Mg–Ni": 2.95, "Fe–Fe": 2.97, "Mg–Fe": 2.97}, "lowest_mixture_of_other_formulas": [{"formula": "MgFe2O4", "space_group": "P4_122", "share_of_atoms": 0.5, "formation_energy_eV_per_atom": -2.111, "structure_is_from": "the Materials Project"}, {"formula": "NiFe2O4", "space_group": "Imma", "share_of_atoms": 0.5, "formation_energy_eV_per_atom": -1.598, "structure_is_from": "the Materials Project"}], "energy_above_that_mixture_meV_per_atom": 1}, "measured": ["Measured on MgFe4NiO8 (alloy, Fd-3m): band gap 1.92 eV (nanostructure, UV-visible spectroscopy).", "Measured on MgFe4NiO8 (alloy, Fd-3m): band gap 1.85 eV (nanostructure, diffuse reflectance).", "Measured on MgFe4NiO8 (alloy, Fd-3m): saturation moment per atom 0.2132 μB (nanostructure, 5 K, SQUID saturation magnetization)."], "notes_on_the_results": {"notes": ["Through its 6 O, Mg shares edges with 2 Ni and 4 Fe, and corners with 6 Fe. Through its 6 O, Ni shares edges with 2 Mg and 4 Fe, and corners with 6 Fe. Through its 6 O, Fe1 shares edges with 2 Mg, 2 Ni and 2 Fe, and corners with 6 Fe (Fe–O–Fe 123 to 124°). Through its 4 O, Fe2 shares corners with 3 Mg, 3 Ni and 6 Fe (Fe–O–Fe 123 to 124°).", "Another structure of this formula, one from the Materials Project in space group R3m, lies 32 meV per atom above the crystal.", "Occupations of the d shells' natural orbitals, out of 1 for each spin, with U = 2.5 eV on Fe and 2.4 eV on Ni: Ni, majority 1.00 × 2, 0.99 × 3 and minority 1.00, 0.99 × 2, 0.17, 0.16; Fe1, majority 1.00 × 3, 0.99 × 2 and minority 0.28, 0.27, 0.10, 0.09, 0.08; Fe2, majority 0.99 × 5 and minority 0.22, 0.21, 0.20, 0.13 × 2.", "The band gap runs from the top of the valence bands at Γ in the majority spin to the bottom of the conduction bands at Γ in the other. The least direct gap within one spin lies at Γ."]}, "run_times": {"relaxation_and_ground_state": ["The learned potential PET-OMat, first guess at the structure, which DFT may not use (14 atoms): 13 s on 4 vCPUs (AMD EPYC).", "r²SCAN+U single point, 24 runs: from 8 s (14 atoms, 48 k-points, light settings) to 37 s (28 atoms, 24 k-points, spin-polarised, light settings) on 4 vCPUs (AMD EPYC), summing to 7.7 min.", "r²SCAN+U single point, 2 runs (14 atoms, 294 k-points, spin-polarised): 14 to 16 s each on 16 vCPUs (AMD EPYC).", "r²SCAN+U relaxation, 2 runs (14 atoms, 4×4×4 k-mesh, spin-polarised): 14 s (6 steps) and 25 s (5 steps) on 16 vCPUs.", "r²SCAN+U single point with band energies, 2 runs (14 atoms, 294 k-points, spin-polarised): 16 s (bands at 5 k-points) and 23 s (bands at 135 k-points) on 16 vCPUs (AMD EPYC).", "Together these used 60 vCPU-minutes."]}}